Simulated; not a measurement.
{"formula": "FeGe2", "space_group": "Fm-3m", "property": "relaxed structure and formation energy", "method": {"name": "r²SCAN", "program": "dft", "known_error": "On magnetic metals in our tests, it missed measured formation enthalpies by 0.08 eV per atom and volumes by 2% on average. Its competing phases and elements may have used any of our builds. Put on one zero, their energies agreed within 0.13 meV per atom in nine of ten, but about one magnetic run in fifty ended in another state."}, "notes": ["A learned potential took the relaxation's first steps, and DFT finished it. No distortion of lower symmetry was looked for, except any that an order of spins or orbitals brings, so the crystal may be unstable against one.", "The hull is built from a list of measured and predicted phases of these elements, in the same method. Most of those were relaxed by a learned potential and then loosely by DFT, which in a few left the potential's cell as it was.", "In our tests the cohesive energies of 22 transition metals missed by 0.4 eV per atom on average, and a compound carries its elements' errors in proportion.", "The states at the Fermi level are averaged over about 0.1 eV.", "The formation energy is relative to ferromagnetic bcc Fe and diamond Ge.", "r²SCAN puts the magnetic metals Cr, Fe and Co too low in energy beside many of their compounds, so one that has been made can seem unstable, most of all where that element is among its competing phases. In our tests, the formation energies of CoSb, Co₂P, Zr₂Co, HfCo₂, FeGe, FeSi and Cr₃Si lay about 0.1 to 0.2 eV per atom above measured ones, but those of Pt's alloys with Cr or Fe (CrPt₃, FePt, FePt₃ and Fe₃Pt) lay about as far below.", "r²SCAN can give a metal moments that are too large, or that the real one lacks, and can choose the wrong order."], "caution": "Some of these results are doubtful; see the notes after them.", "values": {"formation_energy_eV_per_atom": 0.211, "energy_above_hull_meV_per_atom": 244, "cohesive_energy_eV_per_atom": 3.93, "band_gap_eV": 0.0, "states_at_fermi_level_per_eV_per_atom": 0.53, "unenhanced_sommerfeld_coefficient_mJ_per_K2_per_mol_of_atoms": 1.24, "density_g_per_cm3": 6.92, "volume_Å3_per_atom": 16.1, "magnetic_order": "antiferromagnetic", "kind_of_order_is_decided_in_this_method": true, "net_moment_μB_per_formula_unit": 0.0, "dimensions_of_bonding": 3, "is_polar": false, "nearest_neighbours_Å": {"Fe–Ge": 2.5}, "neighbours": {"Fe": "8 Ge at 2.50 Å [cube]", "Ge": "4 Fe at 2.50 Å and 6 Ge at 2.89 Å"}, "lowest_mixture_of_other_formulas": [{"formula": "Ge", "share_of_atoms": 0.556}, {"formula": "Fe3Ge", "space_group": "Pm-3m", "share_of_atoms": 0.444, "formation_energy_eV_per_atom": -0.075, "structure_is_from": "the Materials Project"}], "energy_above_that_mixture_meV_per_atom": 244}, "measured": ["Measured on FeGe2 (I4/mcm): band gap 0 eV (metallic, no gap).", "Measured on FeGe2 (tetragonal, I4/mcm): density 7.7 g/cm³."], "structure": {"cell": {"a": 5.78}, "sites": [["Fe", "4a", 0, 0, 0], ["Ge", "8c", 0.25, 0.25, 0.25]], "relaxed_in": "r²SCAN", "before_relaxation": {"source": "a guess, made by putting other elements into a known structure and scaling its cell", "space_group": "Fm-3m", "cell": {"a": 5.7}, "sites": [["Fe", "4a", 0, 0, 0], ["Ge", "8c", 0.25, 0.25, 0.25]]}}, "notes_on_the_results": {"notes": ["Another structure of this formula, one from the Materials Project in space group I4/mcm, lies 115 meV per atom below the crystal. That structure has a formation energy of 0.096 eV per atom and 14.3 Å³ per atom, and is listed with 6 atoms in its primitive cell. On its own mesh of k-points, that structure's gap is zero in r²SCAN. The Materials Project or the COD lists a sample in that space group.", "In its magnetic order, a distortion strains the crystal by up to 0.8%, which is averaged out in the structure that is given."]}, "run_times": {"relaxation_and_ground_state": ["The learned potential PET-OMat, first guess at the structure, which DFT may not use (3 atoms): 11 s on 4 vCPUs (AMD EPYC).", "r²SCAN single point, 13 runs: from 3 s (3 atoms, 1,024 k-points, light settings) to 19 s (6 atoms, 864 k-points, spin-polarised) on 4 vCPUs (AMD EPYC), summing to 1.8 min.", "r²SCAN relaxation (3 atoms, 1,024 k-points, spin-polarised, 10 steps): 10 s on 4 vCPUs (AMD EPYC).", "r²SCAN relaxation, 2 runs (spin-polarised): 9 s (3 atoms, 16×16×16 k-mesh, 5 steps) and 9 s (6 atoms, 392 k-points, 4 steps) on 16 vCPUs (AMD EPYC).", "r²SCAN single point with band energies (6 atoms, 864 k-points, bands at 205 k-points, spin-polarised): 9 s on 16 vCPUs (AMD EPYC).", "Together these used 16 vCPU-minutes."]}}